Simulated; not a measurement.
{"formula": "Mg5Ag4Ga", "space_group": "P4/mmm", "property": "plasma frequency and Fermi velocity", "method": {"name": "r²SCAN", "program": "The DFT code and BoltzTraP2 26.3.1", "known_error": "In our tests on 28 metals, its plasma frequencies missed the measured ones by 13% in the median and were mostly too high, most of all in the magnets Fe and FeSn, at 1.7 and 2.6 times the measured."}, "notes": ["BoltzTraP2 interpolated the bands from 1890 irreducible k-points. The sums over the Fermi surface are at 300 K, without spin–orbit coupling. The plasma frequency is Drude's, unscreened. All electrons are taken to have one mean free path λ, which isn't calculated. Correlations that make electrons heavier are left out."], "structure": {"cell": {"a": 3.325, "c": 16.396}, "sites": [["Mg", "1a", 0, 0, 0], ["Mg", "2g", 0, 0, 0.1992], ["Mg", "2g", 0, 0, 0.3985], ["Ag", "2h", 0.5, 0.5, 0.0997], ["Ag", "2h", 0.5, 0.5, 0.2993], ["Ga", "1d", 0.5, 0.5, 0.5]], "relaxed_in": "r²SCAN", "starting_structure": "a calculated one from the Alexandria database"}, "values": {"plasma_frequency_eV": 7.46, "rms_fermi_velocity_1e5_m_per_s": 11.9, "resistivity_times_mean_free_path_1e-16_ohm_m2": 11.1, "lowest_plasma_frequency_eV": 7.09, "highest_plasma_frequency_eV": 7.63, "resistivity_times_mean_free_path_along_best_axis_1e-16_ohm_m2": 10.5, "resistivity_times_mean_free_path_along_worst_axis_1e-16_ohm_m2": 12.5}, "ground_state": {"method": "r²SCAN", "program": "dft", "energy_above_hull_meV_per_atom": 10, "magnetic_order": "none"}, "notes_on_the_results": {"notes": ["The plasma frequency is 7.63 eV in the ab plane and 7.09 along c, with a root mean square of 7.46. On their own k-mesh, these sums have 0.27 states per eV and atom at the Fermi level.", "The resistivity times λ is 10.5 × 10⁻¹⁶ Ω m² in the ab plane and 12.5 along c, with a harmonic mean of 11.1."]}, "run_times": {"this_property": ["r²SCAN single point with band energies (10 atoms, 288 k-points, bands at 56 k-points): 19 s on 4 vCPUs (AMD EPYC).", "r²SCAN single point with band energies, 9 runs (10 atoms, 288 k-points): from 9 s (bands at 128 k-points) to 23 s (bands at 945 k-points) on 16 vCPUs (AMD EPYC), summing to 2.6 min.", "BoltzTraP2, band interpolation and Boltzmann transport, 5 runs (10 atoms, 6 bands): from 13 s (56 irreducible k-points) to 48 s (1,890 irreducible k-points) on 4 vCPUs (AMD EPYC), summing to 2.0 min.", "Together these used 51 vCPU-minutes."]}}